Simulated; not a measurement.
{"fragment": "SiCl4", "formula": "SiCl4", "covered_by": "N*, 9 in the cell, or 7.3 a nm²", "face": "tetragonal MoSi₂(112)", "about": "Part of a network of reactions for the thermal atomic layer deposition of MoSi2 on itself. The slab was cut from the crystal at rev-vdW-DF2's lattice (a = 3.215, c = 7.867 Å), and is 8.3 Å thick, with its lowest 57% of atoms held and Si outermost. In rev-vdW-DF2 it had the lowest surface energy of 19 endings of 9 low-index faces that aren't polar, each in its smallest cell, at chemical potentials midway between those of the film's equilibria with its two neighbouring solids. In rev-vdW-DF2's tests of this slab with Cl, CO and an adatom, a finer k-mesh than the energies' moved an energy of adsorption by up to 0.02 eV (1.8%), a wider cell (where the site was the same) by 0.03 eV (2.3%), and more held layers by 0.09 eV (7.4%), where the percentages are of those energies' mean size. Its outer atoms shift off their symmetric places, in patterns that lie within 0.02 eV a cell of one another. The film is taken to be this form of the crystal, though it may grow in another, or be amorphous.", "method": "Plane-wave PAW DFT in our DFT code. rev-vdW-DF2 made the structures and vibrations, from starts that learned potentials proposed, and r²SCAN+rVV10, optB88-vdW and RPBE are single points on those structures. optB88-vdW is close kin to rev-vdW-DF2, so their agreement shows little. RPBE has no dispersion, so it binds large fragments too weakly, to the slab and to each other. A star marks what is adsorbed. Energies are electronic, with no zero-point energy unless they say so. PET-MAD ran with D3 dispersion. The slab is Mo24Si60, with its lowest 48 atoms held, in a cell of 1.24 nm² by 27.5 Å, with a dipole correction. Its k-mesh is 2×2 shifted for structures and 3×3 for energies, which are extrapolated from a Gaussian smearing of 0.2 eV. Each energy had a search for lower electronic states. rev-vdW-DF2's also tested for a magnet, and the other methods have spin only where it found one. In a bond or a structure the slab's atoms are marked (s) and the layer's (l), and z is from the slab's highest atom under the layer alone. Atoms count as bonded within 1.22 times the sum of their covalent radii plus 0.1 Å, and hollows of different stacking aren't told apart. Wavenumbers are with the slab held still, so by the reduced mass the stretch of a bond to one of its atoms is too low, by up to about half where that atom is much the lighter. The layer is held still too, so the stretch of a heavy atom's bond to one of its light atoms can be several times too low. The layer's copies are spectators, and whatever the equation names is added to them. Every structure has that same count, which stay whole on the slab but are arranged anew, and its energy is taken against the layer alone, as its own search arranged it, which needn't be the lowest way. What is added can squeeze the spectators into the rest of a small cell, which can cost more than on a wide face at this coverage. Only a metal atom that is added, bare or in a complex, may bond to spectators, and not if one of its ligands is their like. Any other bond to one counts as another species, and so as another step. Whether such a layer would form, or last at a process's temperature, isn't tested here.", "the_layer_alone_in_rev-vdW-DF2": {"copies_by_their_bonds": {"N to 1 Mo and 2 Si": 7, "N to 3 Si": 2}, "it_rebuilds_the_face": "It moves atoms of the slab by up to about 1.4 Å."}, "known_errors": ["Against 9 binding energies of H, O and small molecules on Ru, Rh and Ir, derived from measurements, the mean absolute error was 0.33 eV (29% of the mean size) in rev-vdW-DF2, 0.49 (43%) in r²SCAN+rVV10, 0.33 (29%) in optB88-vdW and 0.29 (25%) in RPBE. In rev-vdW-DF2, all of them were too strong. RPBE's error is mostly that of NH₃ and two alkanes, which it binds too weakly or not at all. In rev-vdW-DF2, 7 differences between them of over 0.2 eV (0.61 on average) were 25% off, and 100% had the right sign. So rev-vdW-DF2 missed our pass mark (0.2 eV and 25%, with differences under 50% off and 85% right in sign). Trends between faces are barely tested. No measured case had a halogen, a precursor or a large ligand, or was on Mo or a compound.", "That check is of clean faces. Among spectators only two values were checked, water's binding among O on Ru and CO's barrier to burning among O on Rh (with 0.44 of a layer, against the measured 0.5), and the mean absolute error was 0.18 eV (20% of the mean size) in rev-vdW-DF2, 0.33 (37%) in r²SCAN+rVV10, 0.18 (21%) in optB88-vdW and 0.27 (30%) in RPBE. These are too few for a pass.", "A lower arrangement may exist. A fragment that is no step's reactant has seldom had such a start.", "Of 161 random states and tops on covered faces, a search twice as long from another seed found one lower by over 0.1 eV for 29 (18%), by 1.12 eV at most, and only a higher one for 25. It found one for 1 of the 2 that had none.", "In 14 random cases with no spin in the narrower cells, VASP's r²SCAN+rVV10 gave the saddles' heights over their two ends within 0.008 eV of this program's on average (1.0% of their mean size), and 0.04 eV at worst."], "search": "The learned potential PET-MAD relaxed 56 starts, and then 32 changes to the lowest. The starts brought the free molecule down onto the layer or into a hole in it, or took its poses from the clean face, so a lower form may lie behind a barrier. Another learned potential relaxed the lowest again. DFT relaxed 6 of the proposed structures.", "reaction": "SiCl4(g) → SiCl4*", "its_energy_eV": {"covered": {"rev-vdW-DF2": -0.52, "r²SCAN+rVV10": -0.56, "optB88-vdW": -0.65, "RPBE": 0.27, "range": "0.92 eV, 184% of their mean size (0.13 eV without RPBE)", "signs": "differ, but only by RPBE's"}, "clean": {"rev-vdW-DF2": -0.41, "r²SCAN+rVV10": -0.42, "optB88-vdW": -0.52, "RPBE": 0.23}}, "rise_from_the_clean_face_eV": {"rev-vdW-DF2": -0.11, "r²SCAN+rVV10": -0.14, "optB88-vdW": -0.14, "RPBE": 0.04, "range": "0.18 eV, 167% of their mean size (0.03 eV without RPBE)", "signs": "differ, but only by RPBE's"}, "in_rev-vdW-DF2": {"bonded": "it lies clear of the slab", "bonded_on_the_clean_face": "no bond to the slab", "bonds_to_the_slab_Å": "none, and the nearest contact is 3.59 Å", "own_bonds_Å": {"Cl1–Si2": 2.05, "Si2–Cl3": 2.04, "Si2–Cl4": 2.04, "Si2–Cl5": 2.04}, "bader_charge_e": -0.01, "bader_charges_e": {"Cl1": -0.72, "Si2": 2.86, "Cl3": -0.71, "Cl4": -0.72, "Cl5": -0.72}, "work_function_eV": {"the_layer_alone": 5.13, "with_it": 5.08}, "wavenumbers_cm-1": "11 14 23 40 53 54 142 145 203 207 209 391 566 585 587", "to_the_nearest_spectators_Å": ["Si2–N(l) 3.40", "Cl1–N(l) 3.62", "Cl3–N(l) 3.71"], "structure_Å": "Cl1 0.00 0.00 2.68; Si2 1.33 -1.41 3.37; Cl3 3.24 -0.81 2.98; Cl4 0.91 -3.21 2.51; Cl5 1.09 -1.57 5.38; N(l) 1.73 -1.16 -0.01; N(l) -1.36 2.06 0.04; N(l) 4.05 -3.02 0.11"}, "doubts": ["Some of these results are doubtful; see the notes after them."], "notes_on_the_results": {"doubts": ["SiCl4*, with the layer, moves an atom of the slab by about 1.35 Å, so it doesn't simply lie on the face as that was cut."]}, "run_times": ["a search for a fragment's layers with the learned potential PET-MAD (102 atoms): 1,936 s on 16 vCPUs (AMD EPYC).", "anneals by molecular dynamics, and relaxations with a learned potential, and not DFT (93 atoms): 38 s on one shared H100.", "relaxations with a learned potential, and not DFT, 2 runs (93 to 98 atoms): 1 to 2 s each on one shared H100.", "rev-vdW-DF2 relaxation of a slab in our DFT code, 10 runs (93 to 98 atoms): 66 to 458 s each on 16 vCPUs (AMD EPYC, Intel Xeon).", "rev-vdW-DF2 single point on a slab in our DFT code, with a search for lower electronic states, 4 runs (93 to 98 atoms): 23 to 338 s each on 16 vCPUs (AMD EPYC, Intel Xeon).", "a search for a fragment's poses with the learned potential PET-MAD (89 atoms): 481 s on 16 vCPUs (AMD EPYC).", "a search for a fragment's poses among spectators with the learned potential PET-MAD (98 atoms): 327 s on 16 vCPUs (AMD EPYC).", "r²SCAN+rVV10 single point on a slab in our DFT code, with a search for lower electronic states, 2 runs (93 to 98 atoms): 190 to 385 s each on 16 vCPUs (Intel Xeon).", "optB88-vdW single point on a slab in our DFT code, with a search for lower electronic states, 2 runs (93 to 98 atoms): 69 to 74 s each on 16 vCPUs (Intel Xeon).", "RPBE single point on a slab in our DFT code, with a search for lower electronic states, 2 runs (93 to 98 atoms): 48 to 85 s each on 16 vCPUs (AMD EPYC, Intel Xeon).", "rev-vdW-DF2 force constants of an adsorbate by finite differences in our DFT code (98 atoms): 1,354 s on 16 vCPUs (Intel Xeon)."]}